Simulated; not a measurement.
{"formula": "La2Rh3PdIn2", "space_group": "P3m1", "property": "Bader charges", "method": {"name": "r²SCAN, with Bader's analysis of the density", "program": "our DFT code", "known_error": "In our tests on over 100 crystals, our DFT code's and VASP's mean charges of an element differed by 0.01 e in the median, and by about 0.3 e at most, in perchlorates, where our DFT code's match a calculation with all the electrons."}, "notes": ["Sites are numbered by element in the order of the structure's list, and are given only where an element's atoms differ by 0.05 e or more.", "A Bader charge is not an oxidation state: in a salt it's usually smaller, and in an alloy it also counts how the atoms share the space.", "Our own script averages the atoms' charges, and gives any maximum of the density on a bond between two like atoms of a non-metal or metalloid to those atoms.", "Electrons between the atoms, as in an electride, count as an atom's unless the density has a maximum there."], "values": {"mean_charges_e": {"La": 1.49, "Rh": -0.92, "Pd": -0.79, "In": 0.28}, "charges_of_unlike_sites_e": {"In1": 0.25, "In2": 0.3}, "mean_basin_volumes_Å3": {"La": 21.4, "Rh": 21.7, "Pd": 21.5, "In": 20.4}}, "structure": {"cell": {"a": 4.58, "c": 9.372}, "sites": [["La", "1a", 0, 0, 0], ["La", "1b", "1/3", "2/3", 0.4865], ["Rh", "1a", 0, 0, 0.3164], ["Rh", "1a", 0, 0, 0.6716], ["Rh", "1b", "1/3", "2/3", 0.1664], ["Pd", "1b", "1/3", "2/3", 0.819], ["In", "1c", "2/3", "1/3", 0.2414], ["In", "1c", "2/3", "1/3", 0.7349]], "relaxed_in": "r²SCAN", "starting_structure": "a calculated one from the Open Quantum Materials Database"}, "ground_state": {"method": "r²SCAN", "program": "our DFT code", "energy_above_hull_meV_per_atom": 58, "magnetic_order": "none"}, "run_times": {"this_property": ["Our DFT code, r²SCAN single point with Bader charges (8 atoms, 576 k-points): 46 s on 4 vCPUs (AMD EPYC)."]}}